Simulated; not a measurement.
{"material": "amorphous SiO₂/largely crystalline HfO₂ with an oxide layer of 75% Mg and 25% Pr", "family": "dipole layers between amorphous silica and largely crystalline hafnia", "design": {"dopant": "Mg", "codopant": "Pr", "share": 25}, "added_cations_1e14_per_cm2": {"Mg": 5.44, "Pr": 1.81}, "method": "Learned potentials made this structure. NEP89 quenched the two films, and PET-MAD relaxed them, and then, with every mass set to 25 u, melted the middle of the stack at 5000 K, held it at 3200 K for 4.5 ps, cooled it to 1400 K in 9 ps and then to 100 K, and relaxed it. r²SCAN in our DFT code at 500 eV (PAW, Γ point, dipole correction) then relaxed it for up to 12 steps, towards 0.12 eV/Å. Atoms tagged 0 stayed where the potentials put them, and those tagged 2 moved as one body. The undoped stacks' and crystalline oxides' values were calculated beforehand in our DFT code, with the same PAW files. A threshold shift is the vacuum step of a blank, which is the same stack with a layer of HfO₂, less this stack's. The learned potential is poor for open 4f shells, so it melted La in place of Pr, and only the DFT relaxation tells the two apart. There Pr is trivalent, with its 4f electrons held in the core, so their levels are left out of the gap.", "check_against_measurements": "This method missed its check: for six elements, differences between mean shifts were 0.32 V off, where 0.25 was allowed and predicting no change gives 0.44. That supports a large change's direction, and not its size. The other quantities are unchecked. No measured shift was compared for Pr.", "limits": "There is no silicon channel, gate metal or fixed charge, and the layer was put at the interface by hand. The potentials have no explicit long-range electrostatics. PET-MAD's energies favour large dipoles more than r²SCAN's do, so it probably exaggerates differences between layers. The slab's free faces can set its gap. The melt's height is fixed by an assumed volume for each oxide, which the added thickness mostly repeats.", "note": "This is one small glass. Its step scatters from glass to glass by 0.6 to 1.2 V, depending on the layer, so only the mean of many is a prediction. A state's shares are as our DFT code divides it among the atoms, and another division would give other shares.", "caution": "Some of these results are doubtful; see the notes after them.", "zero_of_the_shifts": "The blank only adds HfO₂ to HfO₂, which should shift nothing, yet its vacuum step lies 0.26 ± 0.05 V from that of the stack with no layer, for an unknown cause. So the zero of these shifts is unsure by about that much, and those from the blank were mostly more negative than the measured ones.", "threshold_shift_of_all_cells_V": {"mean": -0.412, "standard_error": 0.072, "cells": 128, "mean_from_the_stack_with_no_layer": -0.147}, "r2SCAN": {"vacuum_step_hafnia_less_silica_eV": -0.441, "slab_gap_eV": 4.108, "highest_filled_state_shares": {"Si": 0.0, "O": 0.95, "Hf": 0.04, "Mg": 0.0, "Pr": 0.0}, "lowest_empty_state_shares": {"Si": 0.1, "O": 0.59, "Hf": 0.22, "Mg": 0.07, "Pr": 0.03}, "threshold_shift_V": -0.41, "largest_force_left_eV_per_angstrom": 0.189, "dopants": {"Mg": {"effective_coordination_number": 3.95, "oxygen_bond_angstrom": 1.986, "share_of_its_oxygens_on_Si": 0.74, "share_of_its_oxygens_on_Hf": 0.48}, "Pr": {"effective_coordination_number": 5.7, "oxygen_bond_angstrom": 2.442, "share_of_its_oxygens_on_Si": 0.5, "share_of_its_oxygens_on_Hf": 0.58}}, "Si_O_Si_bridges": 39, "oxygens_on_one_Si": 18, "O_O_bonds": 0}, "structure_from_the_learned_potentials": {"cell_angstrom": [10.5, 10.5, 28.0], "elements": "Si O Si O O O O O O Si O O O O Si Si O Si O Si O O O O Si O Si Si O O Si O O Si Si Si O O O Si O Si O O O Si Si Si Si O O O O O O O O O O O Si Si O O Si O O Si O O O O O O O Hf Hf O O Hf O O O Hf O O Hf O Hf O O Hf O Hf O O Hf Hf O O Hf O O Hf O O O O Hf Hf Hf O O O O O Hf O Hf O O O O O O O O Hf Hf O O O Hf Hf Hf O O O O O O Hf Hf O O Mg Mg O O O O Mg O Pr Mg O O Pr O Mg Mg", "tags": "00010100001101010001111001111001111101100101001000011001000111011110001111212111112121212121211111221211212122221112212222211211122122121222122211111111111111111", "positions_angstrom": [[9.522, 5.212, 6.231], [1.116, 10.161, 7.442], [8.882, 2.516, 6.224], [1.601, 10.412, 11.542], [2.77, 6.05, 5.399], [8.384, 3.158, 12.217], [8.828, 3.955, 5.448], [6.67, 3.954, 8.797], [2.35, 8.626, 5.517], [1.227, 9.735, 5.852], [9.763, 9.317, 12.694], [10.183, 5.059, 12.895], [7.623, 1.512, 5.957], [4.46, 8.147, 10.018], [9.323, 7.994, 6.171], [3.23, 4.391, 8.987], [2.025, 3.406, 5.136], [4.542, 7.228, 8.682], [2.175, 1.933, 7.187], [3.007, 0.553, 11.011], [5.317, 7.877, 15.517], [0.515, 1.707, 9.177], [3.263, 1.983, 11.593], [5.944, 7.46, 7.863], [6.15, 8.318, 6.483], [6.247, 2.261, 10.808], [6.293, 4.523, 14.73], [10.065, 7.844, 9.326], [2.836, 0.476, 9.368], [8.635, 5.38, 7.599], [1.447, 2.0, 5.73], [6.709, 9.686, 10.031], [8.465, 1.082, 10.483], [7.6, 1.803, 11.694], [9.91, 3.434, 12.783], [0.39, 3.087, 9.972], [1.71, 0.561, 5.009], [4.248, 3.183, 9.317], [6.179, 8.209, 12.09], [3.375, 7.465, 5.967], [9.518, 6.581, 5.389], [6.818, 8.184, 15.991], [7.717, 8.217, 6.063], [4.023, 5.797, 9.382], [3.365, 7.484, 7.592], [2.111, 4.739, 6.113], [0.888, 9.523, 12.705], [8.258, 4.146, 8.574], [6.875, 0.624, 7.124], [3.033, 4.495, 7.408], [9.944, 7.774, 7.677], [4.346, 10.138, 11.434], [0.398, 2.906, 11.573], [5.924, 9.937, 6.576], [8.842, 2.826, 7.822], [9.472, 9.298, 9.77], [4.935, 7.755, 5.512], [0.576, 4.932, 6.611], [10.242, 9.147, 5.483], [1.097, 7.434, 9.628], [8.195, 10.249, 9.591], [5.773, 2.656, 9.293], [5.98, 1.523, 8.116], [9.301, 6.822, 10.397], [5.512, 9.103, 10.956], [9.554, 4.093, 9.726], [5.375, 3.287, 14.226], [1.67, 0.915, 8.339], [10.326, 1.927, 5.853], [8.086, 10.448, 7.969], [1.676, 4.109, 9.575], [1.57, 8.077, 12.447], [4.676, 2.162, 17.276], [2.834, 2.202, 14.711], [1.41, 4.734, 22.986], [1.056, 1.54, 15.578], [8.416, 6.179, 21.456], [1.336, 6.608, 19.339], [9.629, 0.078, 15.632], [0.917, 8.861, 15.79], [3.499, 9.251, 18.478], [1.561, 1.122, 19.302], [6.659, 2.343, 20.98], [8.732, 10.409, 17.608], [1.404, 2.29, 22.924], [8.563, 8.869, 19.128], [3.159, 3.586, 22.563], [3.549, 6.986, 13.83], [6.66, 3.593, 22.567], [10.058, 2.183, 16.977], [4.914, 9.985, 22.983], [3.186, 0.681, 18.258], [10.157, 7.586, 20.965], [3.162, 7.33, 18.752], [1.896, 0.074, 16.644], [0.308, 7.337, 14.579], [3.737, 6.484, 15.851], [1.712, 6.199, 13.518], [6.664, 10.313, 21.17], [8.416, 9.991, 22.981], [6.48, 1.95, 18.53], [3.164, 5.057, 21.171], [6.666, 5.759, 13.743], [6.83, 7.865, 18.938], [10.16, 10.312, 21.159], [2.559, 4.993, 15.03], [3.158, 2.336, 20.975], [7.228, 6.9, 16.977], [4.914, 0.928, 21.461], [10.163, 8.84, 22.549], [1.411, 0.924, 21.448], [10.152, 2.34, 20.969], [7.413, 1.295, 16.838], [6.92, 9.268, 17.225], [9.899, 5.418, 17.739], [8.412, 2.298, 22.932], [4.914, 6.176, 21.459], [5.067, 6.868, 19.264], [3.165, 8.838, 22.553], [6.674, 7.591, 20.974], [3.167, 7.584, 20.97], [3.165, 10.309, 21.162], [4.908, 4.737, 22.991], [1.286, 10.177, 14.163], [5.282, 5.019, 15.946], [1.413, 7.543, 22.918], [10.218, 8.65, 17.377], [8.009, 5.072, 17.363], [10.001, 7.274, 18.818], [8.423, 7.547, 22.931], [6.662, 5.064, 21.177], [8.167, 6.344, 19.284], [8.411, 0.932, 21.454], [1.412, 6.171, 21.452], [3.682, 3.422, 16.078], [4.906, 2.294, 22.937], [8.26, 1.031, 19.224], [4.918, 7.544, 22.929], [8.413, 4.741, 22.988], [10.162, 5.058, 21.167], [2.079, 2.717, 17.085], [6.668, 8.841, 22.559], [10.159, 3.587, 22.559], [1.414, 9.985, 22.974], [4.969, 0.875, 19.369], [4.074, 2.336, 13.205], [5.425, 7.318, 13.571], [10.144, 2.597, 14.172], [7.39, 0.878, 12.974], [2.391, 7.786, 16.607], [7.706, 4.09, 15.537], [2.57, 7.477, 10.877], [3.377, 5.611, 17.609], [0.503, 3.192, 18.746], [0.463, 5.685, 10.564], [7.736, 8.466, 14.707], [7.198, 3.788, 18.498], [8.746, 7.087, 12.822], [2.082, 5.719, 11.67], [8.619, 2.274, 15.591], [8.539, 10.158, 13.97]]}, "structure_after_r2SCAN": {"cell_angstrom": [10.5, 10.5, 28.0], "elements": "Si O Si O O O O O O Si O O O O Si Si O Si O Si O O O O Si O Si Si O O Si O O Si Si Si O O O Si O Si O O O Si Si Si Si O O O O O O O O O O O Si Si O O Si O O Si O O O O O O O Hf Hf O O Hf O O O Hf O O Hf O Hf O O Hf O Hf O O Hf Hf O O Hf O O Hf O O O O Hf Hf Hf O O O O O Hf O Hf O O O O O O O O Hf Hf O O O Hf Hf Hf O O O O O O Hf Hf O O Mg Mg O O O O Mg O Pr Mg O O Pr O Mg Mg", "tags": "00010100001101010001111001111001111101100101001000011001000111011110001111212111112121212121211111221211212122221112212222211211122122121222122211111111111111111", "positions_angstrom": [[9.522, 5.212, 6.231], [1.116, 10.161, 7.442], [8.882, 2.516, 6.224], [1.522, 10.439, 11.387], [2.77, 6.05, 5.399], [8.28, 3.351, 12.0], [8.828, 3.955, 5.448], [6.67, 3.954, 8.797], [2.35, 8.626, 5.517], [1.227, 9.735, 5.852], [9.596, 9.425, 12.483], [10.035, 5.188, 12.755], [7.623, 1.512, 5.957], [4.434, 8.176, 9.989], [9.323, 7.994, 6.171], [3.223, 4.397, 8.985], [2.025, 3.406, 5.136], [4.542, 7.228, 8.682], [2.175, 1.933, 7.187], [2.958, 0.603, 10.983], [5.083, 8.07, 15.227], [0.511, 1.707, 9.178], [3.129, 2.033, 11.58], [5.944, 7.46, 7.863], [6.15, 8.318, 6.483], [6.172, 2.237, 10.781], [6.079, 4.643, 14.352], [10.023, 7.89, 9.312], [2.872, 0.515, 9.33], [8.635, 5.38, 7.599], [1.447, 2.0, 5.73], [6.652, 9.764, 9.936], [8.402, 1.101, 10.542], [7.519, 1.931, 11.688], [9.769, 3.568, 12.652], [0.405, 3.104, 9.949], [1.71, 0.561, 5.009], [4.237, 3.19, 9.288], [6.196, 8.334, 11.987], [3.375, 7.465, 5.967], [9.518, 6.581, 5.389], [6.57, 8.338, 15.763], [7.717, 8.217, 6.063], [4.016, 5.808, 9.386], [3.365, 7.484, 7.592], [2.111, 4.739, 6.113], [0.72, 9.604, 12.534], [8.258, 4.146, 8.574], [6.875, 0.624, 7.124], [3.033, 4.495, 7.408], [9.944, 7.774, 7.677], [4.298, 10.194, 11.39], [0.341, 2.981, 11.553], [5.924, 9.937, 6.576], [8.842, 2.826, 7.822], [9.463, 9.355, 9.742], [4.935, 7.755, 5.512], [0.576, 4.932, 6.611], [10.242, 9.147, 5.483], [1.044, 7.439, 9.59], [8.176, 10.298, 9.596], [5.754, 2.66, 9.274], [5.98, 1.523, 8.116], [9.205, 6.876, 10.331], [5.464, 9.196, 10.87], [9.583, 4.128, 9.676], [5.402, 3.476, 13.528], [1.67, 0.915, 8.339], [10.326, 1.927, 5.853], [8.086, 10.448, 7.969], [1.68, 4.103, 9.545], [1.367, 8.133, 12.301], [4.319, 2.501, 17.173], [2.477, 2.569, 14.712], [1.01, 4.834, 22.728], [0.744, 1.717, 15.429], [8.015, 6.279, 21.198], [0.969, 6.674, 19.072], [9.478, 0.055, 15.447], [0.669, 9.023, 15.624], [2.895, 9.405, 18.396], [1.027, 1.188, 19.093], [6.258, 2.443, 20.722], [8.444, 10.562, 17.374], [1.003, 2.391, 22.666], [8.228, 8.998, 18.87], [2.759, 3.686, 22.305], [3.38, 7.056, 13.58], [6.26, 3.693, 22.309], [9.567, 2.139, 16.706], [4.513, 10.085, 22.725], [2.722, 0.834, 18.154], [9.757, 7.686, 20.708], [2.756, 7.476, 18.492], [1.663, 0.247, 16.444], [0.034, 7.495, 14.419], [3.566, 6.662, 15.57], [1.441, 6.307, 13.385], [6.263, 10.413, 20.912], [8.016, 10.091, 22.723], [6.1, 2.057, 18.238], [2.763, 5.157, 20.913], [6.57, 5.965, 13.523], [6.495, 8.006, 18.69], [9.76, 10.412, 20.901], [2.234, 5.22, 14.889], [2.758, 2.436, 20.717], [6.913, 7.032, 16.728], [4.513, 1.028, 21.203], [9.763, 8.94, 22.291], [1.011, 1.025, 21.19], [9.752, 2.44, 20.711], [7.03, 1.351, 16.573], [6.604, 9.408, 16.993], [9.522, 5.48, 17.482], [8.011, 2.398, 22.674], [4.513, 6.276, 21.202], [4.681, 7.08, 18.903], [2.764, 8.938, 22.295], [6.273, 7.691, 20.716], [2.766, 7.685, 20.712], [2.765, 10.409, 20.904], [4.507, 4.837, 22.733], [1.098, 10.285, 13.976], [4.993, 5.105, 15.526], [1.012, 7.643, 22.661], [10.0, 8.755, 17.221], [7.647, 5.181, 17.056], [9.637, 7.364, 18.577], [8.023, 7.647, 22.673], [6.262, 5.164, 20.919], [7.787, 6.455, 19.032], [8.011, 1.032, 21.196], [1.012, 6.271, 21.194], [3.122, 3.8, 16.285], [4.506, 2.394, 22.679], [7.947, 1.192, 18.975], [4.518, 7.644, 22.671], [8.012, 4.842, 22.73], [9.762, 5.158, 20.909], [1.554, 2.878, 17.09], [6.268, 8.941, 22.301], [9.758, 3.687, 22.301], [1.014, 10.085, 22.716], [4.612, 0.933, 19.096], [3.703, 2.711, 13.195], [5.261, 7.423, 13.34], [9.902, 2.733, 14.034], [7.439, 1.185, 13.107], [2.209, 7.909, 16.388], [7.428, 4.188, 15.255], [2.5, 7.472, 10.846], [3.112, 5.62, 17.321], [-0.256, 3.204, 18.549], [0.344, 5.713, 10.494], [7.566, 8.586, 14.542], [6.976, 3.848, 18.221], [8.566, 7.192, 12.705], [1.952, 5.726, 11.595], [8.142, 2.302, 15.173], [8.439, 10.201, 13.818]]}, "notes_on_the_results": {"known_limit": "Where our DFT code holds a lanthanide's 4f shell in the core, it uses pslibrary's PAW files with an added f projector. That projector was set by agreement with VASP, so a repeat in VASP isn't wholly independent. "}, "run_times": ["melt and quench of 2 cells with the learned potential PET-MAD, 64 runs (161 atoms): 2,188 to 4,863 s each on 4 vCPUs (AMD EPYC, Intel Xeon).", "r²SCAN relaxation in our DFT code, 128 runs (161 atoms): 121 to 919 s each on 16 vCPUs (AMD EPYC, Intel Xeon).", "HSE06 single point in our DFT code, 4 runs (161 atoms): 596 to 662 s each on 16 vCPUs (AMD EPYC)."]}